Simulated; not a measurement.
{"formula": "TlTcH2Cl8", "space_group": "C2/m", "property": "refractive index and optical absorption", "method": {"name": "r²SCAN+rVV10 by independent particles, moved to HSE06's gap, without excitons, local fields, phonons or spin–orbit coupling", "program": "dft", "known_error": "We have no test on magnets, and in our tests on 54 other crystals with direct gaps over 1.2 eV, it missed the refractive index measured below the gap by 3% on average."}, "notes": ["Spin–orbit coupling, which is left out, may change the gap and this spectrum.", "The onsets share the error of HSE06's gap. In our one test on a magnet of a 4d or 5d metal HSE06's gap was about 2 eV wider than the measured one, and in 44 magnetic insulators of 3d metals it missed by 0.7 eV on average.", "The remaining notes are on the crystal's structure and ground state.", "Without a U, the gap in r²SCAN+rVV10 of a compound with moments on an open d shell can be several times too narrow.", "r²SCAN+rVV10 can choose the wrong magnetic order, or give one to a crystal that really has none."], "values": {"refractive_index_at_long_wavelengths": 2.44, "electronic_permittivity": 6.34, "refractive_index_at_589_nm": 2.27, "refractive_index_at_589_nm_by_polarisation": {"along c": 2.39, "along b": 2.17, "perpendicular to the bc plane": 2.25}, "birefringence_at_long_wavelengths": 1.294, "birefringence_at_589_nm": 0.225, "abbe_number": null, "onset_of_direct_absorption_at_1_per_μm_eV": 1.14, "onset_above_band_gap_eV": 0.47, "onset_of_direct_absorption_at_10_per_μm_eV": 1.18, "direct_absorption_at_589_nm_per_μm": 25, "efficiency_of_an_ideal_solar_cell_0.5_μm_thick_by_direct_absorption_percent": 15.3}, "structure": {"cell": {"a": 10.042, "b": 7.267, "c": 7.726, "beta": 94.74}, "sites": [["Tl", "2a", 0, 0, 0], ["Tc", "2c", 0, 0, 0.5], ["H", "4i", 0.2739, 0, 0.7918], ["Cl", "4i", 0.2339, 0, 0.5254], ["Cl", "4i", 0.2968, 0, 0.9643], ["Cl", "8j", -0.0007, 0.2283, 0.2849]], "relaxed_in": "r²SCAN+rVV10", "starting_structure": "a calculated one from the Alexandria database"}, "ground_state": {"method": "r²SCAN+rVV10", "program": "dft", "energy_above_hull_meV_per_atom": 35, "magnetic_order": "antiferromagnetic"}, "notes_on_the_results": {"notes": ["Every transition is moved up by 0.50 eV, which makes the least direct gap 0.79 eV, as in HSE06. The band gap in HSE06 is 0.67 eV, and without phonons nothing is absorbed between the two.", "The transition across r²SCAN+rVV10's least direct gap is forbidden or nearly so: its Kane energy 2|p|²/m is under 0.01 eV. The first transition at that point whose mean Kane energy is 1 eV or more lies 0.37 eV higher.", "Direct absorption that is under 1 per μm, but can still matter in a thick piece, begins at the least direct gap of 0.79 eV.", "Some polarisation reaches 1 per μm at 1.12 eV, and at 2.38 eV all of them do, a spread of 1.25 eV. The first polarisation lies along c and the last perpendicular to the bc plane, 89° apart.", "Up to 8 eV, the mean ε₂, smoothed by 0.1 eV, has 5 peaks, of which the lowest in energy and the most prominent are 9.4 at 1.3 eV, 5.2 at 2.1 eV, 3.5 at 3.8 eV and 3.5 at 6.4 eV.", "Light of 589 nm lies above the direct gap, so the index there is the real part of a complex one, which we haven't tested and which can change fast with the wavelength. The mean index doesn't rise from 656 nm to 486, where it is 2.46 and 1.88, so it has no Abbe number.", "The mean indices, the absorption, its onsets and the efficiency are from n and k averaged over the three principal polarisations, whose permittivities are the eigenvalues of the complex tensor. The electronic permittivity is the mean of those eigenvalues in the static limit, and so needn't be the mean index squared. At 589 nm the three polarisations have indices of 2.17, 2.25 and 2.39, and coefficients 4πk/λ of 2.2, 0.20 and 71 per μm. The onsets that are given for single polarisations are for linear ones, which needn't be these. Where the polarisations differ much, a real film or powder can be far from their mean, depending on its grains' size and orientation. Strong transitions at lower photon energies push at least one polarisation's ε₁ near or below zero there. Local fields and those transitions' lifetimes would move and weaken that resonance, so the values at this wavelength are only rough.", "Sunlight (AM1.5G) offers 61.1 mA/cm² above the band gap of 0.67 eV, of which a film 500 nm thick on a mirror, with no reflection at its front, absorbs 42.9 by direct transitions. With only the radiative loss of a perfect absorber with that gap, a film's efficiency would be 15.3%. That is as uncertain as the absorption near the edge.", "The shift exceeds the gap that it corrects, so the strength of the absorption near the edge is uncertain. Where that absorption is strong, the index is uncertain too, even at long wavelengths. In a magnet one shift for all transitions is crude, and those within an ion's own shell, which colour many such crystals, are missing. Local fields would lower the index and the absorption most for light polarised perpendicular to its chains. With Tl, spin–orbit coupling could lower the edge by anything from almost nothing to about 1.2 eV, and no value from this spectrum is corrected for that. If p, d or f levels of Tl form a band edge, spin–orbit coupling mixes them, which can brighten a weak or forbidden transition, though not one that parity forbids, and can shrink the spread between polarisations."]}, "run_times": {"this_property": ["HSE06 single point with band energies, 3 runs (24 atoms, 18 k-points, spin-polarised): from 46 s (bands at 6 k-points) to 59 s (bands at 7 k-points) on 32 vCPUs (Intel Xeon), summing to 2.6 min.", "PBEsol+U single point, 6 runs (24 atoms, 4 k-points, spin-polarised): 14 to 22 s each on 4 vCPUs (Intel Xeon), summing to 1.9 min.", "PBEsol+U search for the lowest filling of the orbitals (24 atoms, 4 k-points, spin-polarised, light settings): 38 s on 4 vCPUs (Intel Xeon).", "r²SCAN+rVV10 single point with independent-particle optics (24 atoms, 72 k-points, 36-point k-mesh for the optics, 200 bands, k·p interpolation between the k-points, spin-polarised): 45 s on 16 vCPUs (AMD EPYC).", "r²SCAN+rVV10 single point with independent-particle optics (24 atoms, 72 k-points, 1 k-point for the optics, 40 empty bands, spin-polarised): 31 s on 16 vCPUs (AMD EPYC).", "Together these used 1.9 vCPU-hours."]}}